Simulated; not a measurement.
{"formula": "AgAu4ZnAl2", "space_group": "R-3m", "property": "Bader charges", "method": {"name": "r²SCAN, with Bader's analysis of the density", "program": "our DFT code", "known_error": "In our tests on over 100 crystals, our DFT code's and VASP's mean charges of an element differed by 0.01 e in the median, and by about 0.3 e at most, in perchlorates, where our DFT code's match a calculation with all the electrons."}, "notes": ["Sites are numbered by element in the order of the structure's list, and are given only where an element's atoms differ by 0.05 e or more.", "A Bader charge is not an oxidation state: in a salt it's usually smaller, and in an alloy it also counts how the atoms share the space.", "Our own script averages the atoms' charges, and gives any maximum of the density on a bond between two like atoms of a non-metal or metalloid to those atoms.", "Electrons between the atoms, as in an electride, count as an atom's unless the density has a maximum there.", "The values leave out spin–orbit coupling."], "values": {"mean_charges_e": {"Ag": 0.12, "Au": -1.07, "Zn": 0.65, "Al": 1.76}, "charges_of_unlike_sites_e": {"Au1": -0.96, "Au2": -1.19}, "mean_basin_volumes_Å3": {"Ag": 15.5, "Au": 22.1, "Zn": 10.9, "Al": 7.7}}, "structure": {"cell": {"a": 4.5, "c": 22.254}, "sites": [["Ag", "3a", 0, 0, 0], ["Au", "6c", 0, 0, 0.1306], ["Au", "6c", 0, 0, 0.3817], ["Zn", "3b", 0, 0, 0.5], ["Al", "6c", 0, 0, 0.2537]], "relaxed_in": "r²SCAN", "starting_structure": "a calculated one from the Alexandria database"}, "ground_state": {"method": "r²SCAN", "program": "our DFT code", "energy_above_hull_meV_per_atom": 50, "magnetic_order": "none"}, "run_times": {"this_property": ["Our DFT code, r²SCAN single point with Bader charges (8 atoms, 864 k-points): 23 s on 4 vCPUs (AMD EPYC)."]}}